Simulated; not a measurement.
{"formula": "Mo5Si3", "space_group": "I4/mcm", "property": "relaxed structure and ground state", "method": {"name": "r²SCAN+D4", "program": "dft", "in_general": "The crystal is relaxed with density functional theory in a plane-wave PAW code, using r²SCAN+D4, with spin. That is r²SCAN, a meta-GGA functional, with the D4 correction for dispersion forces. DFT starts from a learned potential's guess (PET-MAD or PET-OMat) where that lies near the starting structure, and from the starting structure too where the guess goes far. A few collinear magnetic orders are tried wherever a moment survives, and the relaxation keeps the starting symmetry unless such an order lowers it. All this is at 0 K, for perfectly ordered crystals, without zero-point energy, spin–orbit coupling or a Hubbard U. D4 adds an attraction between pairs of atoms, whose strength goes by their elements, their numbers of neighbours and their estimated charges, and a term for triples. For many elements the pairs' strength can change abruptly with the number of neighbours, which put steps of up to 40 meV per atom in the energies of their measured crystals as we scaled the cells. Such steps turned up with Be, Na, Mg, K, Ca, Cr, Mn, Fe, Co, Ni, Rb, Sr, Tc, Ru, Pd, In, Sn, Cs, Ba, Eu, Re, Os, Tl and Pb, though seldom with some of them. Smaller ones, of up to about 7 meV per atom, also turned up with some of the other elements, most often Mo and W."}, "structure": {"cell": {"a": 9.618, "c": 4.881}, "sites": [["Mo", "4b", 0, 0.5, 0.25], ["Mo", "16k", 0.0768, 0.2239, 0], ["Si", "4a", 0, 0, 0.25], ["Si", "8h", 0.1673, 0.6673, 0]], "relaxed_in": "r²SCAN+D4", "starting_structure": "a measured one from the Crystallography Open Database", "before_relaxation": {"space_group": "I4/mcm", "cell": {"a": 9.62, "c": 4.9}, "sites": [["Mo", "4b", 0, 0.5, 0.25], ["Mo", "16k", 0.074, 0.223, 0], ["Si", "4a", 0, 0, 0.25], ["Si", "8h", 0.17, 0.67, 0]]}}, "values": {"volume_Å3_per_atom": 14.11, "density_g_per_cm3": 8.3, "formation_energy_eV_per_atom": -0.43, "band_gap_eV": 0.0, "magnetic_order": "none"}, "measured": ["Measured at an unlisted temperature: a = 9.620 Å and c = 4.900 Å (Acta Chemica Scandinavica 9, 1107, 1955; COD 1537674). The relaxed volume is 0.4% smaller. In the measured cell, the relaxed fractional coordinates put every atom within 0.04 Å of its measured place."], "notes_on_the_results": {"notes": ["Relaxed Mo₅Si₃: space group I4/mcm, 16 atoms in the primitive cell, 14.11 Å³ per atom, 8.30 g/cm³", "Neighbours: Mo1 has 10 Mo (2 at 2.44 and 8 at 3.01 Å) and 4 Si at 2.58 Å. Mo2 has 6 Si at 2.52 to 2.79 Å and 9 Mo at 2.71 to 3.22 Å. Si1 has 2 Si at 2.44 Å and 8 Mo at 2.58 Å. Si2 has 10 Mo at 2.52 to 2.79 Å.", "Formation energy: −0.430 eV per atom, from bcc Mo (space group Im-3m) and Si (space group Fd-3m).", "Magnetism: no moments. No lower state came from starting with parallel or opposed spins.", "Band gap (r²SCAN+D4): none, so it is a metal. The density of states at the Fermi level, averaged over about 0.1 eV, is 0.49 per eV per atom."]}, "run_times": {"this_calculation": ["The learned potential PET-MAD, first guess at the structure, which DFT may not use (16 atoms): 11 s on 4 vCPUs (AMD EPYC).", "r²SCAN+D4 single point, 6 runs (16 atoms): from 7 s (160 k-points, light settings) to 13 s (375 k-points) on 4 vCPUs (AMD EPYC), summing to 69 s.", "r²SCAN+D4 single point, 5 runs (spin-polarised, light settings): from 7 s (16 atoms, 160 k-points) to 20 s (32 atoms, 80 k-points) on 16 vCPUs (AMD EPYC), summing to 57 s.", "r²SCAN+D4 relaxation, 2 runs (16 atoms): 6 s (160 k-points, 5 steps) and 9 s (375 k-points, 4 steps) on 16 vCPUs (AMD EPYC).", "r²SCAN+D4 single point with band energies (16 atoms, 192 k-points, bands at 129 k-points): 8 s on 16 vCPUs (AMD EPYC).", "Together these used 27 vCPU-minutes."]}}